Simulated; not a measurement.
{"material": "amorphous Zn₅₃Sn₃₈Ga₉ oxide", "nominal_atomic_percent": {"Ga": 3.71, "O": 58.76, "Sn": 15.67, "Zn": 21.86}, "how_its_cells_were_made": "The learned potential PET-MAD-S 1.6 cooled 6 melts of about 101 atoms (starting temperature 3300 to 4100 K) at 72 to 220 K/ps, with its pressure corrected to DFT's, to 45% of their starting temperature, and then to 300 K in a few ps. VASP, in r²SCAN+rVV10 without spin, then relaxed each glass's atoms and volume at 0 K. Springs kept the hot anions from pairing. So fast a quench leaves more disorder than a real glass has, and the composition may really crystallise or unmix.", "cell": "Number 4 of 6. One cell's values scatter about the glass's.", "atoms_in_the_cell": {"Ga": 4, "O": 60, "Sn": 16, "Zn": 22}, "structure": {"method": "A learned potential's quench, last relaxed in r²SCAN+rVV10 by our DFT code.", "cubic_cell_side_angstrom": 10.73, "positions_angstrom": {"Ga": [[7.12, 7.07, 5.49], [3.89, 8.36, 0.16], [1.12, 3.74, 2.65], [5.28, 1.62, 6.24]], "O": [[7.09, 2.69, 7.84], [2.4, 10.31, 3.45], [8.2, 7.04, 9.29], [8.79, 2.22, 5.42], [3.68, 4.55, 4.86], [7.84, 10.5, 9.03], [1.48, 3.79, 7.62], [9.07, 7.11, 5.91], [5.98, 6.63, 3.99], [4.22, 10.16, 0.7], [6.01, 3.05, 5.32], [9.41, 4.71, 6.91], [4.26, 4.33, 8.25], [5.25, 4.4, 2.62], [6.42, 0.2, 6.05], [10.32, 7.58, 0.59], [3.67, 9.27, 6.14], [10.59, 4.83, 1.73], [5.38, 9.55, 3.33], [0.68, 3.14, 10.22], [7.63, 1.01, 3.24], [6.0, 4.52, 10.32], [0.59, 4.0, 4.43], [10.38, 2.32, 2.53], [10.05, 9.97, 3.13], [2.79, 8.75, 9.28], [2.3, 5.27, 2.32], [3.01, 7.41, 3.86], [0.4, 7.46, 8.34], [2.12, 7.95, 1.0], [0.05, 9.93, 9.35], [6.26, 8.28, 6.66], [10.03, 1.69, 8.21], [6.44, 1.7, 10.36], [7.61, 6.68, 1.57], [8.43, 4.63, 4.31], [3.94, 2.98, 10.66], [2.42, 1.32, 9.69], [3.85, 1.37, 5.1], [9.2, 10.05, 6.18], [9.4, 1.44, 0.19], [7.06, 9.39, 1.02], [4.44, 1.74, 7.86], [8.77, 3.82, 9.62], [6.64, 5.53, 6.51], [4.65, 7.43, 1.72], [7.84, 3.56, 1.81], [5.09, 10.0, 8.59], [0.9, 8.95, 5.6], [0.79, 1.15, 4.89], [5.04, 7.45, 9.69], [2.43, 5.55, 9.78], [3.58, 6.71, 7.06], [1.15, 6.02, 6.09], [7.8, 8.47, 4.17], [10.55, 6.99, 3.66], [1.33, 0.29, 1.0], [1.72, 0.2, 7.31], [4.93, 1.69, 2.12], [2.28, 2.29, 2.48]], "Sn": [[5.44, 2.94, 9.1], [8.24, 1.71, 9.31], [4.51, 8.25, 7.88], [6.52, 8.06, 2.51], [2.45, 3.55, 9.36], [0.72, 0.62, 2.91], [9.83, 8.72, 4.62], [10.21, 5.52, 5.1], [0.96, 8.34, 10.07], [0.79, 6.59, 1.91], [7.66, 3.81, 6.21], [4.05, 5.86, 3.23], [0.41, 1.06, 10.02], [8.65, 2.68, 3.4], [3.27, 1.24, 0.98], [2.38, 0.0, 5.44]], "Zn": [[7.97, 0.28, 4.93], [4.43, 2.82, 3.79], [7.38, 9.79, 7.39], [2.02, 4.16, 5.77], [9.64, 3.52, 0.64], [7.63, 5.4, 9.95], [5.37, 9.51, 5.22], [5.95, 3.18, 1.19], [1.83, 6.1, 7.97], [10.34, 3.7, 8.35], [2.32, 7.55, 5.6], [10.3, 1.22, 6.35], [3.33, 0.16, 8.43], [9.35, 6.71, 7.86], [0.35, 9.46, 7.43], [4.71, 5.11, 6.46], [8.4, 8.0, 0.23], [6.22, 0.25, 2.2], [6.2, 10.26, 10.16], [4.43, 5.65, 9.85], [3.53, 8.95, 2.8], [7.15, 5.21, 2.73]]}}, "density": {"method": "The volume that VASP's r²SCAN+rVV10 gave after the learned potential's quench.", "known_error": "It was 4% from the measured density (root mean square) in 45 oxide glasses and dense films.", "g_per_cm3": 6.15}, "thermal_conductivity": {"method": "Calculated by the harmonic theory of Allen and Feldman, in r²SCAN+rVV10 without spin, by our plane-wave PAW DFT code. That relaxed the cell's atoms again at its volume, to 0.003 eV/Å, and found its force constants by perturbation theory, at 500 eV and Γ. They were interpolated to 4×4×4 wavevectors, with the long-ranged forces of the Born charges. A mode's diffusivity sums its couplings to the others by the heat flux, and we gave that sum's delta function a Gaussian's standard deviation of 1 meV, which is four spacings of the lower half of the modes. The modes have Bose–Einstein statistics, and the structure is frozen at every temperature. Anharmonicity, the long free paths of sound waves, any electrons' heat and a film's interfaces are left out.", "known_error": "It usually reads low, and it failed its check on films. For about 55 bulk oxide glasses at room temperature, it gave a median 0.8 of the measured value, and 0.65 to 1.1 for eight in ten. About a quarter of those were measured as diffusivities, which we multiplied by our own heat capacities. For 19 oxide and nitride films the median was 0.8 too, but that range was 0.5 to 1.6, and it predicted the changes between one laboratory's films no better than assuming none. In–Zn and In–Ga–Zn oxides read 0.45 to 0.75, and no oxide of Hf or Zr could be checked. Other temperatures are nearly unchecked, and the cold values can be much lower still, as Si₃N₄'s was at 100 K.", "at_300_k_w_per_m_k": 0.829, "along_x_y_and_z_at_300_k_w_per_m_k": [0.84, 0.823, 0.825], "by_temperature_w_per_m_k": {"100 K": 0.461, "150 K": 0.608, "200 K": 0.71, "250 K": 0.78, "300 K": 0.829, "400 K": 0.889, "500 K": 0.921, "600 K": 0.94}}, "dielectric_response": {"method": "Perturbation theory in r²SCAN+rVV10 by our DFT code, on a shifted 2×2×2 mesh, with the ions' part from the harmonic modes at Γ. One soft mode can dominate that part in a cell.", "known_error": "These weren't themselves checked against measurements. In 356 oxide cells both constants were a median 2% above those of a method in VASP, whose static constant erred by about 25% against measured oxides. That one was 1.6 to 1.8 times too high for five of nine films with much La or Zr, and only 0.4 to 0.6 of the four highest measured constants, those of Nb₂O₅, SrTa₂O₆, LaLuO₃ and a bismuth borate.", "electronic_dielectric_constant": 4.16, "static_dielectric_constant": 19.8, "mean_born_charges_e": {"Ga": 3.03, "O": -2.06, "Sn": 3.95, "Zn": 2.2}}, "notes_on_the_results": {"remarks": ["1 of the 6 melts showed Bragg peaks at first, and ended amorphous only when cooled again, faster."]}, "run_times": ["r²SCAN+rVV10 relaxation, perturbation theory with a field and Allen–Feldman sums in our DFT code (102 atoms): 726 s on 16 vCPUs (AMD EPYC)."]}